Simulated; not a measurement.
{"material": "AlN with Zn on 8.33% of the cation sites and Ti on 8.33% of the cation sites, as a (0001) film at +3% biaxial strain", "series": ["AlN with 4 X on cation sites and 4 Ti on cation sites, in a cell of 48 formula units, as a film at +3% strain: the element X changes", "AlN with 4 Zn on cation sites and 4 Ti on cation sites, in a cell of 48 formula units, as a film: the strain changes", "AlN with 4 Zn on cation sites and 4 X on cation sites, in a cell of 48 formula units, as a film at +3% strain: the element X changes", "AlN with n Zn on cation sites and n Ti on cation sites, in a cell of 48 formula units, as a film at +3% strain: the number n changes"], "method": "Plane-wave PAW DFT in our DFT code, with static nuclei, in a neutral periodic cell of 48 formula units, Al40Zn4Ti4N48. Structures were searched with the learned potential PET-MAD, which also proposed the steps, and relaxed on r²SCAN+rVV10's forces at the k-point (¼, ¼, ¼). Values in r²SCAN, PBEsol and LDA are each relaxed again in that functional, on its own lattice, and HSE06's are single points on the r²SCAN+rVV10 structures. Energies, gaps and charges are taken on four k-points that include Γ, after a search for lower electronic states, which also tries spin in the main method, and in the others if the gap is narrow. A gap is between the last filled and the first empty level there, a defect's included. The smooth cutoff is centred at 570 eV, or 510 eV in HSE06. The film is a bulk cell with no surfaces, whose plane is held at this strain from the same composition's stress-free wurtzite phase (positive is tensile). Its height is free. The cations are in one fixed quasi-random arrangement. Coordinations are Hoppe's effective ones, with their weighted bond lengths. The dopants' and vacancies' sites aren't searched again in the reversed state, so it can differ in energy. Uniform reversal is a climbing elastic band on which the columns of atoms along c are held in step. The atoms are otherwise free. A barrier is its top over the starting state. That top wasn't tested for a second unstable direction, so a lower way may lie beside it. The polarisation is half the charge that a reversal moves along c, by Berry phases. Those phases, and the images' and the reversed state's energies, are at (¼, ¼, ¼). The steepest slope is the field along c at which the band's own path would run downhill throughout. Nothing is relaxed in a field, so it only estimates the intrinsic coercive field. Real films switch by nuclei and moving walls, at lower fields. The free path holds no atoms, and its barrier depends on the cell's size. It was searched with PET-MAD, on which its way between the saddles rests. The other methods have only the saddle that is highest in the main one.", "known_errors": ["The checks against measurements give mean differences, for r²SCAN+rVV10 unless another method is named. Our marks were set beforehand. A value's is in brackets, and changes between compositions or stresses have to be within 50% of their size, with 80% going the right way.", "The polarisation, against the remanent one of AlScN, AlBN, AlYN, AlGdN, GaScN and ZnMgO films: 7% off on 15 values (mark 10%); the changes are 37% off; 6 of 6 go the right way. This met our marks.", "The steepest slope of a uniform reversal's energy against its polarisation, in stress-free cells, against alloy films' coercive fields: 4.0 times as large on 9 values (mark 50%). This missed our marks. In clamped AlScN it's 6 times. Films switch by nuclei and moving walls.", "That slope's relative changes, against those of coercive fields: the changes are 39% off; 12 of 14 go the right way. This met our marks.", "Barriers have no measured values. Other dopants weren't checked, nor the effects of vacancies.", "VASP's r²SCAN+rVV10 differs by 1% on 6 barriers (of 228 meV per formula unit on average).", "In undoped crystals, on 24 barriers (of 409 meV per formula unit on average), the differences from the RPA are 3% for r²SCAN+rVV10, 4% for r²SCAN, 8% for PBEsol, 4% for LDA and 2% for HSE06.", "The free path is searched twice, the second time harder, and the lower sound one is kept. ", "Our DFT code warns that the Berry phases' mesh is coarse, but 2×2×4 k-points changed 7 polarisations by 0.2% at most.", "Another quasi-random arrangement of the dopants changed 12 uniform barriers by 4% on average, and 19 meV per formula unit at most."], "starting_state": {"r²SCAN+rVV10": {"a_A": 3.232, "c_A": 4.872, "c_over_a": 1.508, "mean_u": 0.3941, "least_and_most_buckling_of_a_column_A": [0.37, 0.57], "volume_per_cation_site_A3": 22.03, "by_element": {"Al": {"coordination": 4.0, "bond_A": 1.915, "bader_charge_e": 2.5}, "Zn": {"coordination": 4.0, "bond_A": 2.061, "bader_charge_e": 1.1}, "Ti": {"coordination": 4.0, "bond_A": 1.947, "bader_charge_e": 2.06}, "N": {"coordination": 3.9, "bond_A": 1.926, "bader_charge_e": -2.34}}, "mean_stress_in_the_plane_GPa": 11.5}, "gap_eV": {"r²SCAN+rVV10": 1.9, "HSE06": 2.86}}, "uniform_reversal": {"by the layered hexagonal structure": {"motion": "Each buckled layer flattens, and buckles the other way.", "barrier_meV_per_formula_unit": {"r²SCAN+rVV10": 160.8, "r²SCAN": 169.9, "PBEsol": 132.0, "LDA": 129.2, "HSE06": 162.5}, "polarisation_uC_per_cm2": {"r²SCAN+rVV10": 115.2, "r²SCAN": 115.6, "PBEsol": 113.1, "LDA": 114.2}, "steepest_slope_as_a_field_there_and_back_MV_per_cm": {"r²SCAN+rVV10": [18.1, 17.5], "r²SCAN": [19.0, 18.4], "PBEsol": [15.1, 14.6], "LDA": [15.2, 14.7]}, "reversed_state's_energy_meV_per_formula_unit": {"r²SCAN+rVV10": 2.8, "r²SCAN": 2.9, "PBEsol": 1.9, "LDA": 1.6}, "r²SCAN+rVV10": {"anions'_mean_travel_against_the_cations_A": 1.028, "effective_charge_of_an_anion_over_that_travel_e": -3.08, "images": {"charge_switched_uC_per_cm2": [0.0, 8.5, 19.9, 35.2, 55.1, 81.8, 114.8, 148.4, 174.7, 194.7, 210.2, 221.6, 230.3], "energy_meV_per_formula_unit": [0.0, 9.9, 36.0, 73.6, 113.6, 147.3, 160.7, 146.7, 113.7, 74.5, 37.7, 12.3, 2.8], "largest_force_left_eV_per_A": 0.03}}, "top": {"r²SCAN+rVV10": {"a_A": 3.232, "c_A": 4.309, "c_over_a": 1.334, "mean_u": 0.4992, "least_and_most_buckling_of_a_column_A": [0.0, 0.03], "volume_per_cation_site_A3": 19.49, "by_element": {"Al": {"coordination": 4.1, "bond_A": 1.901, "bader_charge_e": 2.53}, "Zn": {"coordination": 4.1, "bond_A": 2.007, "bader_charge_e": 1.15}, "Ti": {"coordination": 4.4, "bond_A": 1.942, "bader_charge_e": 2.06}, "N": {"coordination": 4.1, "bond_A": 1.911, "bader_charge_e": -2.37}}, "mean_stress_in_the_plane_GPa": -11.9}, "gap_eV": {"r²SCAN+rVV10": 1.48, "HSE06": 2.39}}}}, "lowest_free_path_found": {"search": "PET-MAD relaxed 10 paths, towards 1 reversed state. The one that was kept, by its r²SCAN+rVV10 top, began as the route by the layered hexagonal structure, taken by single columns. It has 17 high summits in PET-MAD, of which r²SCAN+rVV10 refined 3.", "barrier_meV_per_formula_unit": {"r²SCAN+rVV10": 68.4, "r²SCAN": 66.2, "PBEsol": 65.0, "LDA": 67.3, "HSE06": 66.0}, "r²SCAN+rVV10": {"barrier_eV_per_cell": 3.28, "barrier_over_the_lowest_uniform_one": 0.43, "columns_at_the_top": {"under a fifth of the way": 13, "on their way": 1, "over four fifths of the way": 10}}, "top": {"r²SCAN+rVV10": {"a_A": 3.232, "c_A": 4.899, "c_over_a": 1.516, "mean_u": 0.4833, "least_and_most_buckling_of_a_column_A": [-0.58, 0.57], "volume_per_cation_site_A3": 22.15, "by_element": {"Al": {"coordination": 3.9, "bond_A": 1.909, "bader_charge_e": 2.5}, "Zn": {"coordination": 3.8, "bond_A": 2.05, "bader_charge_e": 1.1}, "Ti": {"coordination": 4.0, "bond_A": 1.947, "bader_charge_e": 2.06}, "N": {"coordination": 3.9, "bond_A": 1.92, "bader_charge_e": -2.35}}, "mean_stress_in_the_plane_GPa": 9.7}, "gap_eV": {"r²SCAN+rVV10": 1.91, "HSE06": 2.87}}}, "changes": {"from": "AlN with Zn on 8.33% of the cation sites and Ti on 8.33% of the cation sites, as a (0001) film at 0% biaxial strain", "the barrier to uniform reversal by the layered hexagonal structure, in meV per formula unit": {"r²SCAN+rVV10": -194.7, "r²SCAN": -191.6, "PBEsol": -186.5, "LDA": -194.7, "HSE06": -191.5, "methods_agree_on_the_sign": "yes"}, "the barrier on the lowest free path found, in meV per formula unit": {"r²SCAN+rVV10": -13.4, "r²SCAN": -12.0, "PBEsol": -14.2, "LDA": -15.4, "HSE06": -12.0, "methods_agree_on_the_sign": "yes"}, "the polarisation that reverses by the layered hexagonal structure, in μC/cm²": {"r²SCAN+rVV10": -15.4, "r²SCAN": -14.8, "PBEsol": -16.4, "LDA": -17.3, "methods_agree_on_the_sign": "yes"}}, "r²SCAN+rVV10_structure_at_the_top_by_the_layered_hexagonal_structure": {"cell_A": [[9.695, 0.0, 0.0], [0.0, 11.194, 0.0], [0.0, 0.0, 8.619]], "fractional_positions": {"Al": "0.0019 0.9994 0.9745; 0.1673 0.2476 0.9747; 0.0011 0.1649 0.2232; 0.1665 0.4135 0.2191; 0.9976 0.9995 0.4725; 0.1643 0.2481 0.4728; 0.0002 0.1654 0.7241; 0.1624 0.4118 0.7291; 0.0012 0.5009 0.9691; 0.1662 0.7531 0.9613; 0.0013 0.6682 0.2234; 0.1673 0.9203 0.2281; 0.9990 0.5009 0.4785; 0.1642 0.7521 0.4853; 0.9992 0.6665 0.7240; 0.1663 0.9211 0.7189; 0.3320 0.0006 0.9740; 0.4981 0.2496 0.9694; 0.3335 0.1661 0.2287; 0.4973 0.4117 0.2206; 0.5025 0.2475 0.4775; 0.3321 0.1646 0.7186; 0.3336 0.4992 0.9637; 0.4994 0.7513 0.9572; 0.4996 0.9227 0.2233; 0.5024 0.7530 0.4895; 0.5009 0.9223 0.7239; 0.8342 0.2492 0.9661; 0.6644 0.1646 0.2181; 0.6688 0.0000 0.4728; 0.8324 0.2477 0.4811; 0.6671 0.1636 0.7291; 0.8355 0.4155 0.7242; 0.6644 0.4987 0.9595; 0.8357 0.7501 0.9675; 0.8332 0.9202 0.2182; 0.6676 0.4995 0.4878; 0.8352 0.7525 0.4798; 0.6704 0.6683 0.7238; 0.8334 0.9189 0.7288", "Zn": "0.3341 0.0005 0.4734; 0.5020 0.4109 0.7273; 0.3326 0.6697 0.7259; 0.6658 0.9995 0.9739", "Ti": "0.3303 0.6674 0.2208; 0.3344 0.4985 0.4893; 0.8341 0.4143 0.2230; 0.6671 0.6685 0.2234", "N": "0.9998 0.0014 0.2230; 0.1647 0.2499 0.2235; 0.9980 0.1666 0.4723; 0.1613 0.4154 0.4722; 0.9991 0.0020 0.7236; 0.1640 0.2488 0.7235; 0.9994 0.1671 0.9744; 0.1657 0.4163 0.9747; 0.0032 0.5012 0.2236; 0.1636 0.7523 0.2237; 0.9994 0.6651 0.4712; 0.1580 0.9137 0.4716; 0.9999 0.4997 0.7237; 0.1574 0.7547 0.7228; 0.0011 0.6653 0.9756; 0.1647 0.9160 0.9750; 0.3320 0.0019 0.2104; 0.4998 0.2476 0.2244; 0.3320 0.1765 0.4732; 0.5046 0.4168 0.4585; 0.3320 0.0002 0.7370; 0.5007 0.2400 0.7222; 0.3321 0.1694 0.9737; 0.4991 0.4185 0.9874; 0.3299 0.4970 0.2252; 0.5013 0.7533 0.2238; 0.3345 0.6694 0.4631; 0.5067 0.9128 0.4711; 0.3249 0.4948 0.7213; 0.5097 0.7536 0.7229; 0.3331 0.6658 0.9824; 0.4932 0.9116 0.9755; 0.6683 0.0007 0.2360; 0.8343 0.2482 0.2230; 0.6693 0.1686 0.4716; 0.8339 0.4162 0.4731; 0.6695 0.0003 0.7098; 0.8346 0.2509 0.7239; 0.6679 0.1759 0.9748; 0.8342 0.4178 0.9742; 0.6647 0.4982 0.2239; 0.8360 0.7513 0.2235; 0.6684 0.6654 0.4725; 0.8356 0.9148 0.4722; 0.6756 0.5038 0.7234; 0.8348 0.7499 0.7235; 0.6673 0.6655 0.9745; 0.8420 0.9118 0.9741"}}, "run_times": ["one route's r²SCAN+rVV10 relaxations and elastic bands in our DFT code, with starts and steps from PET-MAD (96 atoms): 571 s on 8 vCPUs (AMD EPYC 9755).", "a search for paths with PET-MAD, and its r²SCAN+rVV10 saddles in our DFT code, 2 runs (96 atoms): 2,187 to 6,821 s each on 16 vCPUs (AMD EPYC 9755, Intel Xeon 6975P-C).", "r²SCAN+rVV10 single points in our DFT code, with a search for lower electronic states and Bader charges (96 atoms): 452 s on 8 vCPUs (AMD EPYC 9755).", "the phases, bands and saddle relaxed again in r²SCAN, in our DFT code, with steps from PET-MAD (96 atoms): 379 s on 8 vCPUs (AMD EPYC 9755).", "r²SCAN single points in our DFT code, with a search for lower electronic states (96 atoms): 187 s on 8 vCPUs (AMD EPYC 9755).", "the phases, bands and saddle relaxed again in PBEsol, in our DFT code, with steps from PET-MAD (96 atoms): 304 s on 8 vCPUs (AMD EPYC 9755).", "PBEsol single points in our DFT code, with a search for lower electronic states (96 atoms): 44 s on 8 vCPUs (AMD EPYC 9755).", "the phases, bands and saddle relaxed again in LDA, in our DFT code, with steps from PET-MAD (96 atoms): 284 s on 8 vCPUs (AMD EPYC 9755).", "LDA single points in our DFT code, with a search for lower electronic states (96 atoms): 41 s on 8 vCPUs (AMD EPYC 9755).", "HSE06 single points in our DFT code, with a search for lower electronic states (96 atoms): 26 s on one H100.", "r²SCAN+rVV10 single points in our DFT code, with a search for lower electronic states and Berry phases (96 atoms): 436 s on 8 vCPUs (AMD EPYC 9755).", "r²SCAN single points in our DFT code, with a search for lower electronic states and Berry phases (96 atoms): 392 s on 8 vCPUs (AMD EPYC 9755).", "PBEsol single points in our DFT code, with a search for lower electronic states and Berry phases (96 atoms): 88 s on 8 vCPUs (AMD EPYC 9755).", "LDA single points in our DFT code, with a search for lower electronic states and Berry phases (96 atoms): 80 s on 8 vCPUs (AMD EPYC 9755)."]}